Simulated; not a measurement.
{"formula": "KCdInBr6", "space_group": "P-31c", "property": "relaxed structure and formation energy", "method": {"name": "r²SCAN+rVV10", "program": "dft"}, "notes": ["A learned potential took the relaxation's first steps, and DFT finished it. No distortion of lower symmetry was looked for, except any that an order of spins or orbitals brings, so the crystal may be unstable against one.", "The hull is built from a list of measured and predicted phases of these elements, in the same method. Most of those were relaxed by a learned potential and then loosely by DFT, which in a few left the potential's cell as it was.", "The formation energy is relative to bcc K, hcp Cd, fcc In and solid Br₂.", "Our list of phases has no other structure of this formula, so none was compared.", "The gap of a halide in r²SCAN+rVV10 is typically 25 to 35% too narrow, by our tests."], "values": {"formation_energy_eV_per_atom": -1.231, "energy_above_hull_meV_per_atom": 20, "cohesive_energy_eV_per_atom": 2.76, "band_gap_eV": 3.24, "gap_is_direct": false, "least_direct_gap_eV": 3.25, "density_g_per_cm3": 4.15, "volume_Å3_per_atom": 33.12, "magnetic_order": "none", "dimensions_of_bonding": 3, "is_polar": false, "nearest_neighbours_Å": {"In–Br": 2.69, "Cd–Br": 2.77, "K–Br": 3.22}, "neighbours": {"K": "6 Br at 3.22 Å [KBr₆ octahedron]", "Cd": "6 Br at 2.77 Å [CdBr₆ octahedron, angles 82 to 97°]", "In": "6 Br at 2.69 Å [InBr₆ octahedron, angles 85 to 97°]", "Br": "1 In at 2.69 Å, 1 Cd at 2.77 Å (In–Br–Cd 96°) and 1 K at 3.22 Å"}, "lowest_mixture_of_other_formulas": [{"formula": "KCdBr3", "space_group": "Pnma", "share_of_atoms": 0.556, "formation_energy_eV_per_atom": -1.446, "structure_is_by_analogy": true}, {"formula": "InBr3", "space_group": "C2/m", "share_of_atoms": 0.444, "formation_energy_eV_per_atom": -1.007, "structure_is_from": "the Materials Project"}], "energy_above_that_mixture_meV_per_atom": 20}, "structure": {"cell": {"a": 7.035, "c": 13.909}, "sites": [["K", "2b", 0, 0, 0], ["Cd", "2c", "1/3", "2/3", 0.25], ["In", "2d", "2/3", "1/3", 0.25], ["Br", "12i", 0.0087, 0.3729, 0.6369]], "relaxed_in": "r²SCAN+rVV10", "before_relaxation": {"source": "a calculated one from the Alexandria database", "space_group": "P-31c", "cell": {"a": 7.163, "c": 14.618}, "sites": [["K", "2b", 0, 0, 0], ["Cd", "2c", "1/3", "2/3", 0.25], ["In", "2d", "2/3", "1/3", 0.25], ["Br", "12i", 0.0093, 0.375, 0.6411]]}}, "notes_on_the_results": {"notes": ["Through its 6 Br, Cd shares edges with 3 In. Through its 6 Br, In shares edges with 3 Cd. That count leaves out K.", "No moments survive from a start with parallel spins.", "The band gap is indirect, from a point near k = (0.12, 0.12, 0.49) to Γ. The least direct gap lies at Γ. Here k is in the reciprocal axes of the conventional cell."], "on_the_method": {"known_error": "On compounds with a large volume per atom in our tests, it missed measured formation enthalpies by 0.06 eV per atom and volumes by 1.7% on average. Its competing phases and elements may have used any of our builds. Put on one zero, their energies agreed within 0.13 meV per atom in nine of ten, but about one magnetic run in fifty ended in another state."}}, "run_times": {"relaxation_and_ground_state": ["The learned potential PET-MAD, first guess at the structure, which DFT may not use (18 atoms): 14 s on 4 vCPUs (AMD EPYC).", "r²SCAN+rVV10 single point, 2 runs (18 atoms): 10 s (75 k-points) and 13 s (32 k-points, spin-polarised) on 16 vCPUs (Intel Xeon).", "r²SCAN+rVV10 relaxation (18 atoms, 32 k-points, 6 steps): 19 s on 16 vCPUs (Intel Xeon).", "r²SCAN+rVV10 single point with band energies, 3 runs (18 atoms, 32 k-points): from 8 s (bands at 29 k-points) to 10 s (bands at 12 k-points) on 16 vCPUs, summing to 28 s.", "Together these used 20 vCPU-minutes."]}}